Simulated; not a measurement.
{"formula": "HfRh4Zn2Sn", "space_group": "P4/mmm", "property": "Bader charges", "method": {"name": "r²SCAN, with Bader's analysis of the density", "program": "our DFT code", "known_error": "In our tests on over 100 crystals, our DFT code's and VASP's mean charges of an element differed by 0.01 e in the median, and by about 0.3 e at most, in perchlorates, where our DFT code's match a calculation with all the electrons."}, "notes": ["Sites are numbered by element in the order of the structure's list, and are given only where an element's atoms differ by 0.05 e or more.", "A Bader charge is not an oxidation state: in a salt it's usually smaller, and in an alloy it also counts how the atoms share the space.", "Our own script averages the atoms' charges, and gives any maximum of the density on a bond between two like atoms of a non-metal or metalloid to those atoms.", "Electrons between the atoms, as in an electride, count as an atom's unless the density has a maximum there.", "The values leave out spin–orbit coupling."], "structure": {"cell": {"a": 4.303, "c": 6.478}, "sites": [["Hf", "1a", 0, 0, 0], ["Rh", "4i", 0, 0.5, 0.2532], ["Zn", "1b", 0, 0, 0.5], ["Zn", "1c", 0.5, 0.5, 0], ["Sn", "1d", 0.5, 0.5, 0.5]], "relaxed_in": "r²SCAN", "starting_structure": "a calculated one from the Open Quantum Materials Database"}, "values": {"mean_charges_e": {"Hf": 1.75, "Rh": -0.81, "Zn": 0.38, "Sn": 0.73}, "charges_of_unlike_sites_e": {"Zn1": 0.46, "Zn2": 0.31}, "mean_basin_volumes_Å3": {"Hf": 12.1, "Rh": 17.5, "Zn": 11.4, "Sn": 14.9}}, "ground_state": {"method": "r²SCAN", "program": "our DFT code", "energy_above_hull_meV_per_atom": 0, "magnetic_order": "none"}, "run_times": {"this_property": ["Our DFT code, r²SCAN single point with Bader charges (8 atoms, 720 k-points): 24 s on 4 vCPUs (AMD EPYC)."]}}